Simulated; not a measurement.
{"material": "amorphous C₅₁H₄₉ at 1.513 g/cm³", "family": "covalent amorphous films", "design": {"base": "C", "second": "H", "second_percent": 49, "third": null, "third_percent": 0, "fourth": null, "fourth_percent": 0, "packing": 67}, "nominal_atomic_percent": {"C": 51.0, "H": 49.0}, "method": "One cell of this glass, which learned potentials quenched from the melt and DFT then relaxed. One cell's values scatter about the glass's. Springs hindered gas molecules from forming while it was hot, and where there is Si they also hinder any O from bonding to C or H. The density is an input. So fast a quench leaves far more dangling bonds than a real film has, and the composition may really crystallise or unmix. VASP then calculated the cells in r²SCAN+rVV10 at one k-point, without spin. A cell counts as relaxed if no force is over 0.15 eV/Å. A learned potential proposes how the ions follow a strain or a field, and directions in which it slides are pinned. That can leave one cell's modulus a fifth too high. The moduli are Voigt's averages, an upper bound. Neighbours are counted within 0.4 Å of the sum of their covalent radii but not across four-membered rings, and their means are over the atoms other than hydrogen. The mean bond length averages each kind of bond's median, and leaves out bonds to hydrogen. The formation energy is from the elements' crystals and molecules, whose runs had their own cutoff and k-meshes, with no correction. The electrons' responses are plain r²SCAN's. The spectrum is of independent electrons on a finer mesh, with the empty bands raised by HSE06's shift. The index is at 633 nm, from ε∞ in a finite field, with that spectrum's dispersion. A defect's absorption can pull a cell's index below √ε∞.", "check_against_measurements": {"summary": "Against measurements on deposited films, at their measured densities, this method's mean error, and its root-mean-square error in a change, were: Young's modulus 15% high and 31% (9 cases, and 4 with no value); index 31% high and 76% (10 cases, and 7 with no value); dielectric constant κ 4% low and 23% (13 cases, and 1 with no value). Over amorphous materials of all sorts, they were 1% high and 2% for 50 bond lengths, and 1% high and 13% for 53 coordination numbers. The index did no better than predicting no change. No formation energy or thermal conductivity was compared.", "properties": {"Young's modulus": {"bar": "missed, with an error in a change of 31%, against a bar of 22% and 143% for predicting no change", "least_change_taken_as_resolved": "37%"}, "dielectric constant κ": {"bar": "missed, with an error in a change of 23%, against a bar of 15% and 40% for predicting no change", "least_change_taken_as_resolved": "27%"}, "mean bond length": {"bar": "missed, with an error in a change of 2.7% among films, against a bar of 2% and 22% for predicting no change", "least_change_taken_as_resolved": "4%"}, "mean coordination number": {"bar": "missed, with an error in a change of 13% (15% among films), against a bar of 10% and 69% for predicting no change", "least_change_taken_as_resolved": "17%"}}, "failed": {"refractive index": "an error in a change of 76%, against a bar of 3.5% and 18% for predicting no change"}}, "atoms_in_the_cell": {"C": 77, "H": 74}, "density_g_per_cm3": 1.513, "youngs_modulus_gpa": 52.539, "mean_coordination": 3.351, "mean_bond_length_angstrom": 1.441, "formation_energy_ev_per_atom": 0.07, "pressure_gpa": 4.36, "bulk_modulus_gpa": 51.609, "shear_modulus_gpa": 19.746, "failures": [], "structure_from_the_learned_potential": {"cubic_cell_side_angstrom": 10.313, "positions_angstrom": {"C": [[5.955, 8.9, 1.883], [4.048, 0.562, 10.243], [0.868, 5.987, 7.755], [6.201, 2.129, 5.45], [8.287, 5.894, 2.848], [1.923, 8.889, 9.469], [8.687, 4.97, 4.012], [5.058, 1.466, 0.519], [2.815, 0.964, 9.909], [6.375, 10.185, 1.795], [6.6, 8.1, 0.833], [6.425, 2.324, 2.386], [9.483, 8.757, 5.094], [7.44, 2.018, 4.738], [2.528, 8.032, 3.74], [1.982, 2.924, 8.796], [3.347, 9.136, 5.72], [1.684, 0.101, 9.429], [4.838, 2.306, 7.509], [1.67, 10.19, 4.248], [7.631, 10.191, 1.028], [9.434, 6.592, 2.122], [9.87, 5.309, 7.626], [3.892, 6.819, 5.316], [4.391, 9.242, 6.673], [2.421, 2.381, 9.97], [1.209, 0.709, 8.1], [4.841, 6.812, 6.504], [7.518, 1.912, 3.332], [4.855, 8.378, 2.576], [2.154, 2.928, 0.956], [2.055, 3.414, 3.664], [9.814, 7.93, 2.768], [1.802, 7.55, 1.504], [9.45, 5.543, 5.142], [8.666, 0.73, 1.437], [2.499, 10.15, 5.407], [3.419, 5.649, 4.634], [9.843, 7.765, 4.24], [9.285, 4.801, 8.887], [8.645, 1.417, 2.664], [2.803, 7.039, 2.673], [1.23, 1.206, 4.124], [0.858, 8.554, 2.217], [2.604, 8.297, 0.421], [6.118, 2.134, 6.8], [0.35, 0.097, 7.226], [1.697, 9.05, 3.387], [8.575, 2.047, 6.896], [8.183, 8.617, 9.334], [5.629, 3.572, 2.757], [8.614, 2.036, 5.552], [9.186, 5.113, 6.442], [6.485, 8.601, 7.638], [0.171, 6.521, 4.785], [1.512, 2.181, 3.167], [1.657, 1.955, 1.824], [9.226, 9.337, 8.816], [9.751, 9.361, 7.508], [2.652, 3.409, 4.924], [5.235, 8.22, 6.908], [7.625, 8.992, 0.25], [9.397, 8.508, 6.47], [6.076, 5.974, 6.166], [2.804, 5.696, 3.36], [6.01, 4.627, 9.97], [2.328, 4.493, 2.779], [2.327, 4.244, 1.392], [7.361, 7.669, 8.493], [4.394, 0.953, 2.914], [1.516, 2.055, 7.812], [7.315, 1.942, 7.648], [3.402, 4.449, 5.357], [4.148, 6.321, 7.81], [4.229, 7.247, 2.236], [5.556, 1.12, 1.966], [3.269, 7.971, 4.937]], "H": [[4.799, 6.522, 8.657], [1.791, 3.982, 8.703], [7.264, 0.957, 8.146], [7.802, 4.461, 4.389], [6.979, 2.594, 1.483], [9.642, 0.593, 0.989], [4.63, 6.55, 1.509], [5.824, 5.045, 5.659], [9.566, 2.126, 5.052], [6.217, 4.802, 8.919], [6.619, 5.714, 7.069], [6.277, 4.438, 2.808], [5.812, 7.833, 0.116], [7.025, 7.15, 1.168], [3.921, 1.906, 3.106], [7.973, 7.022, 7.88], [4.797, 3.265, 8.033], [4.356, 9.854, 10.061], [9.594, 10.111, 9.466], [9.477, 2.159, 7.473], [1.119, 1.662, 5.094], [0.822, 7.058, 7.534], [1.609, 5.568, 7.067], [0.878, 0.318, 10.144], [7.304, 2.644, 8.491], [3.382, 7.627, 0.055], [3.915, 5.26, 7.828], [1.252, 6.732, 1.05], [2.679, 5.002, 0.705], [3.632, 0.301, 2.502], [3.231, 6.879, 7.958], [8.321, 4.33, 8.728], [0.813, 6.792, 5.612], [9.153, 5.612, 9.614], [6.381, 5.46, 0.246], [7.155, 9.063, 6.901], [9.309, 4.168, 3.578], [7.552, 6.627, 3.196], [6.767, 7.011, 9.109], [2.553, 8.656, 8.609], [4.936, 4.523, 10.114], [1.25, 5.902, 8.773], [7.782, 5.256, 2.122], [4.579, 10.208, 7.118], [6.748, 6.539, 5.52], [4.721, 0.537, 3.864], [3.931, 4.365, 6.285], [0.277, 0.506, 6.239], [1.101, 2.494, 6.916], [3.985, 2.251, 6.844], [9.601, 1.438, 3.167], [4.702, 1.558, 8.288], [6.507, 3.72, 10.295], [9.077, 7.514, 6.726], [4.427, 9.001, 3.328], [2.638, 2.509, 5.508], [0.576, 9.334, 1.511], [10.277, 5.899, 2.105], [0.803, 6.087, 4.009], [9.948, 4.08, 9.379], [5.954, 1.485, 10.205], [1.443, 0.966, 1.462], [9.284, 9.75, 4.704], [5.102, 3.521, 3.7], [5.275, 2.183, 4.906], [8.299, 4.5, 6.532], [4.877, 3.785, 2.001], [3.124, 9.087, 0.947], [9.032, 8.657, 2.53], [0.973, 8.389, 9.295], [4.658, 2.475, 0.531], [6.198, 9.436, 8.285], [2.582, 0.72, 6.015], [9.173, 6.771, 1.076]]}}, "structure_relaxed_by_dft": {"cubic_cell_side_angstrom": 10.313, "positions_angstrom": {"C": [[5.952, 8.96, 1.926], [4.069, 0.592, 10.244], [0.803, 5.946, 7.713], [6.202, 2.153, 5.425], [8.246, 5.927, 2.781], [1.992, 8.888, 9.489], [8.675, 4.961, 3.899], [5.072, 1.514, 0.51], [2.824, 0.974, 9.935], [6.389, 10.248, 1.825], [6.564, 8.171, 0.849], [6.392, 2.403, 2.387], [9.505, 8.631, 5.141], [7.434, 1.963, 4.683], [2.538, 8.033, 3.785], [1.931, 2.909, 8.817], [3.313, 9.121, 5.805], [1.71, 0.096, 9.462], [4.861, 2.323, 7.507], [1.682, 10.196, 4.286], [7.622, 10.241, 1.019], [9.385, 6.643, 2.051], [9.844, 5.211, 7.551], [3.907, 6.817, 5.362], [4.379, 9.239, 6.749], [2.41, 2.402, 9.983], [1.201, 0.686, 8.137], [4.85, 6.812, 6.56], [7.501, 1.955, 3.302], [4.855, 8.432, 2.62], [2.125, 2.956, 0.972], [2.06, 3.409, 3.699], [9.82, 7.936, 2.758], [1.838, 7.544, 1.532], [9.473, 5.486, 5.051], [8.664, 0.857, 1.358], [2.464, 10.129, 5.489], [3.451, 5.637, 4.672], [9.878, 7.689, 4.23], [9.222, 4.735, 8.821], [8.668, 1.58, 2.532], [2.837, 7.036, 2.717], [1.233, 1.197, 4.158], [0.875, 8.545, 2.23], [2.648, 8.301, 0.456], [6.131, 2.134, 6.772], [0.381, 10.297, 7.259], [1.708, 9.045, 3.416], [8.586, 1.896, 6.841], [8.222, 8.589, 9.38], [5.585, 3.638, 2.779], [8.614, 1.841, 5.499], [9.179, 5.034, 6.344], [6.535, 8.594, 7.632], [0.241, 6.428, 4.684], [1.489, 2.199, 3.189], [1.581, 1.993, 1.843], [9.331, 9.198, 8.89], [9.831, 9.237, 7.554], [2.639, 3.41, 4.98], [5.24, 8.227, 6.963], [7.613, 9.051, 0.27], [9.459, 8.371, 6.519], [6.089, 5.973, 6.216], [2.855, 5.68, 3.392], [5.978, 4.672, 9.982], [2.359, 4.485, 2.815], [2.341, 4.252, 1.419], [7.36, 7.666, 8.544], [4.372, 1.006, 2.899], [1.496, 2.013, 7.818], [7.332, 1.914, 7.616], [3.411, 4.438, 5.405], [4.138, 6.323, 7.859], [4.257, 7.279, 2.293], [5.551, 1.182, 1.966], [3.271, 7.966, 4.993]], "H": [[4.744, 6.586, 8.728], [1.677, 3.958, 8.735], [7.229, 0.963, 8.174], [7.792, 4.45, 4.282], [6.928, 2.7, 1.481], [9.609, 0.791, 0.831], [4.68, 6.576, 1.58], [5.829, 5.038, 5.718], [9.566, 1.803, 4.985], [6.203, 4.872, 8.938], [6.652, 5.722, 7.113], [6.236, 4.499, 2.912], [5.747, 7.964, 0.144], [6.973, 7.199, 1.134], [3.89, 1.964, 3.059], [7.959, 6.97, 7.968], [4.854, 3.281, 8.04], [4.382, 9.879, 10.079], [9.747, 9.941, 9.548], [9.5, 1.95, 7.411], [1.162, 1.654, 5.133], [0.684, 7.007, 7.413], [1.601, 5.546, 7.082], [0.899, 0.29, 10.183], [7.372, 2.655, 8.428], [3.448, 7.637, 0.11], [3.955, 5.249, 7.899], [1.305, 6.711, 1.075], [2.721, 5.011, 0.74], [3.622, 0.342, 2.475], [3.187, 6.843, 7.953], [8.239, 4.303, 8.658], [0.938, 6.644, 5.485], [9.115, 5.575, 9.525], [6.252, 5.533, 0.274], [7.218, 8.934, 6.837], [9.288, 4.176, 3.419], [7.522, 6.652, 3.179], [6.726, 7.05, 9.169], [2.664, 8.688, 8.647], [4.911, 4.474, 10.086], [1.136, 5.94, 8.756], [7.716, 5.315, 2.042], [4.576, 10.22, 7.166], [6.754, 6.533, 5.55], [4.683, 0.611, 3.867], [3.939, 4.35, 6.337], [0.335, 0.332, 6.241], [1.073, 2.436, 6.913], [3.992, 2.28, 6.858], [9.637, 1.915, 2.873], [4.73, 1.569, 8.285], [6.547, 3.809, 0.004], [9.101, 7.39, 6.785], [4.4, 9.062, 3.358], [2.597, 2.527, 5.59], [0.601, 9.326, 1.514], [10.211, 5.929, 1.969], [0.797, 6.002, 3.852], [9.85, 3.995, 9.337], [5.975, 1.542, 10.2], [1.332, 1.013, 1.469], [9.289, 9.636, 4.771], [4.998, 3.548, 3.685], [5.273, 2.271, 4.892], [8.28, 4.426, 6.407], [4.885, 3.89, 1.982], [3.156, 9.098, 0.99], [9.052, 8.695, 2.573], [1.067, 8.356, 9.267], [4.657, 2.522, 0.524], [6.315, 9.498, 8.213], [2.544, 0.711, 6.085], [9.096, 6.891, 1.024]]}}, "run_times": ["melt and quenches on learned NEPs in LAMMPS, and an anneal on PET-MAD-S 1.6, 6 runs (151 atoms): 6,826 to 8,572 s each on 4 vCPUs (AMD EPYC, Intel Xeon).", "r²SCAN+rVV10 relaxation in VASP, 6 runs (151 atoms): 453 to 2,760 s each on 16 vCPUs (AMD EPYC, Intel Xeon).", "r²SCAN response to a field in VASP, with no result, 3 runs: 342 to 4,105 s each on 16 vCPUs (AMD EPYC).", "r²SCAN+rVV10 elastic constants in VASP, 6 runs (151 atoms): 935 to 4,622 s each on 16 vCPUs (AMD EPYC).", "HSE06 levels in VASP, 4 runs (151 atoms): 79 to 460 s each on 16 vCPUs (AMD EPYC, Intel Xeon).", "r²SCAN optical spectrum in VASP, 4 runs (151 atoms): 402 to 820 s each on 16 vCPUs (AMD EPYC, Intel Xeon).", "r²SCAN response to a field in VASP (151 atoms): 1,336 s on 16 vCPUs (AMD EPYC).", "r²SCAN response to a field in VASP (again, by damped steps, as the Born charges had missed their sum rule) (151 atoms): 2,852 s on 16 vCPUs (Intel Xeon).", "r²SCAN+rVV10 force constants in VASP (151 atoms): 908 s on 16 vCPUs (AMD EPYC)."]}